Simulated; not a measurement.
{"formula": "C16H14O2", "space_group": "P2_1", "property": "orbital make-up of the electronic states", "method": {"name": "r²SCAN+rVV10, with Löwdin's projections of the states", "program": "our DFT code", "known_error": "In our tests on 61 crystals, our DFT code and VASP agreed within 0.05 eV on a centre and 1 point on a share nine times in ten, but another choice of orbitals often changes a share by 10 to 60% of itself, and typically moves a centre by 0.1 eV, or by 0.3 for an early metal's d and 0.7 for a metal's p."}, "notes": ["Our DFT code projects the states on free atoms' orbitals, made orthogonal by Löwdin's method, and our own script averages over energy, so counts and shares are approximate.", "A shell's centre is the mean energy of the middle 80% of its filled states, over all its element's atoms, and its marks are the means around their 10% and 90% points. Its count includes its share of the bonds, so a formally empty shell has one too.", "What a shell has below the lowest energy that is counted, as in the 2s bands of N, O and F, is left out, so its count can be short.", "Energies are from the valence-band top, and states are counted down to −12 eV. A shell may have gaps between its marks, so its centre is a mean and needn't be a level. Weight in a distant band can pull a mark far out, and the centre too.", "The shares of the highest filled and the lowest empty state are means over any states that are degenerate with them. Those within 0.3 eV can differ, since a flatter band nearby can outweigh that state.", "The rest of the states lies in shells that aren't named, such as most elements' outer s, or in no orbital, as between the atoms.", "The remaining notes are on the crystal's structure and ground state.", "In a crystal of molecules, the gap in r²SCAN+rVV10 was typically 35 to 45% narrower than by G₀W₀ in our tests."], "structure": {"cell": {"a": 5.868, "b": 7.526, "c": 13.321, "beta": 95.83}, "sites": [["C", "2a", 0.0054, 0, 0.0642], ["C", "2a", 0.0169, 0.6014, 0.7616], ["C", "2a", 0.0053, 0.3734, 0.4747], ["C", "2a", 0.0688, 0.7939, 0.6166], ["C", "2a", 0.082, 0.1933, 0.3318], ["C", "2a", 0.1067, 0.0961, 0.1474], ["C", "2a", 0.0995, 0.9986, 0.9738], ["C", "2a", 0.1846, 0.6681, 0.285], ["C", "2a", 0.2303, 0.3501, 0.5169], ["C", "2a", 0.3072, 0.1916, 0.1361], ["C", "2a", 0.3001, 0.0951, 0.9634], ["C", "2a", 0.309, 0.1727, 0.3732], ["C", "2a", 0.3812, 0.2495, 0.4661], ["C", "2a", 0.4052, 0.1907, 0.0454], ["C", "2a", 0.3934, 0.6773, 0.255], ["C", "2a", 0.438, 0.7043, 0.1482], ["H", "2a", 0.0202, 0.9259, 0.9093], ["H", "2a", 0.1118, 0.9535, 0.4865], ["H", "2a", 0.0317, 0.675, 0.2318], ["H", "2a", 0.152, 0.4289, 0.9278], ["H", "2a", 0.1581, 0.6543, 0.3639], ["H", "2a", 0.2441, 0.8096, 0.6497], ["H", "2a", 0.2851, 0.4101, 0.5894], ["H", "2a", 0.286, 0.6744, 0.0965], ["H", "2a", 0.3873, 0.2714, 0.1974], ["H", "2a", 0.4266, 0.0924, 0.3346], ["H", "2a", 0.4552, 0.1707, 0.6907], ["H", "2a", 0.4393, 0.7651, 0.9608], ["H", "2a", 0.4444, 0.7288, 0.5006], ["H", "2a", 0.492, 0.8415, 0.1361], ["O", "2a", 0.2089, 0.5349, 0.7623], ["O", "2a", 0.3761, 0.0879, 0.8715]], "relaxed_in": "r²SCAN+rVV10", "starting_structure": "a measured one from the Crystallography Open Database"}, "values": {"filled_shells": {"C 2p": {"electrons_per_atom": 2.8, "centre_eV": -4.43, "lower_mark_eV": -9.0, "upper_mark_eV": -0.8}, "H 1s": {"electrons_per_atom": 0.7, "centre_eV": -5.35, "lower_mark_eV": -9.3, "upper_mark_eV": -2.6}, "O 2p": {"electrons_per_atom": 4.4, "centre_eV": -3.52, "lower_mark_eV": -7.4, "upper_mark_eV": -0.2}}, "shares_within_0.3_eV_of_the_valence_band_top_percent": {"C 2p": 48, "O 2p": 47, "H 1s": 2, "the rest": 3}, "shares_within_0.3_eV_of_the_conduction_band_bottom_percent": {"C 2p": 74, "O 2p": 21, "H 1s": 1, "the rest": 4}, "shares_of_the_highest_filled_state_percent": {"C 2p": 65, "O 2p": 30, "H 1s": 3, "the rest": 1}, "shares_of_the_lowest_empty_state_percent": {"C 2p": 75, "O 2p": 21, "H 1s": 1, "the rest": 4}}, "ground_state": {"method": "r²SCAN+rVV10", "program": "our DFT code", "energy_above_hull_meV_per_atom": 210, "magnetic_order": "none"}, "notes_on_the_results": {"notes": ["The remaining notes are on the crystal's structure and ground state.", "Its volume ends 9% smaller than in the measured structure from which it began. The calculation leaves out thermal and zero-point expansion."]}, "run_times": {"this_property": ["Our DFT code, r²SCAN+rVV10 single point with density of states (64 atoms, 60 k-points, 400-point k-mesh for the density of states): 3.7 min on 16 vCPUs (AMD EPYC)."]}}